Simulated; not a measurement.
{"formula": "TiMoN2", "space_group": "P4/mmm", "property": "Raman spectrum", "method": {"name": "harmonic modes at Γ, from force constants by displacements in r²SCAN", "program": "The DFT code, with our own scripts for the modes and their symmetries", "known_error": "In our tests on 8 metals, half of 23 measured Raman lines were met within 2.1%, but three were 13 to 15% off; none of those crystals had an imaginary mode at Γ."}, "notes": ["Scattering by magnons is left out.", "The k-points can move a metal's low modes far: in our tests a denser mesh raised one by half in one metal, and made a large imaginary one real in another."], "caution": "Some of these results are doubtful; see the notes after them.", "values": {"lines_allowed_by_symmetry": 0, "strongest_line_cm-1": null, "strongest_line_percent_of_area": null, "strongest_line_efficiency_1e-9_per_cm_per_sr": null, "total_efficiency_1e-9_per_cm_per_sr": null, "lines": [], "optical_modes_by_where_symmetry_allows_them": {"infrared": "3A2u + 3Eu"}}, "structure": {"cell": {"a": 3.03, "c": 4.3}, "sites": [["Ti", "1a", 0, 0, 0], ["Mo", "1d", 0.5, 0.5, 0.5], ["N", "1b", 0, 0, 0.5], ["N", "1c", 0.5, 0.5, 0]], "relaxed_in": "r²SCAN", "starting_structure": "an ordered model of a disordered alloy, made by putting other elements into a structure from the Materials Project or the Crystallography Open Database and relaxing it with the learned potential PET-OMat"}, "ground_state": {"method": "r²SCAN", "program": "dft", "energy_above_hull_meV_per_atom": 195, "magnetic_order": "antiferromagnetic"}, "notes_on_the_results": {"notes": ["There is no first-order Raman line. Weaker scattering by pairs of phonons isn't calculated.", "No strongest line or area counts as a value, since the structure is unstable as calculated.", "An imaginary frequency means that in r²SCAN the crystal would distort along that vibration. Moving the atoms along the vibration at 184i cm⁻¹ would lower the space group to P4mm.", "An imaginary mode, A2u at 184i cm⁻¹, isn't Raman-active, and so isn't among the lines.", "Its harmonic spectrum, by frozen waves, has a mode of 272i cm⁻¹ at M, so the crystal may distort at 0 K, and all of this is for the undistorted structure. r²SCAN can invent an imaginary mode in a magnetic metal: in our test it gave a stable ferromagnet (hcp Co) a large one, in two programs. But 11% of the modes in its spectrum are imaginary, against 1% in that test.", "The remaining notes are on the crystal's structure and ground state.", "Only some starts reach its moments, and DFT often gives such a metal moments that the real one lacks, so this one's may not be real."]}, "run_times": {"this_property": ["r²SCAN finite-difference Γ-point phonons with their ground state (8 atoms, 1,024 k-points, spin-polarised): 3.2 min on 16 vCPUs (AMD EPYC)."]}}